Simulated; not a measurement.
{"material": "amorphous SiO₂/largely crystalline HfO₂ with an oxide layer of 75% Dy and 25% Tl", "family": "dipole layers between amorphous silica and largely crystalline hafnia", "design": {"dopant": "Tl", "codopant": "Dy", "share": 75}, "added_cations_1e14_per_cm2": {"Dy": 5.44, "Tl": 1.81}, "method": "Learned potentials made this structure. NEP89 quenched the two films, and PET-MAD relaxed them, and then, with every mass set to 25 u, melted the middle of the stack at 5000 K, held it at 3200 K for 4.5 ps, cooled it to 1400 K in 9 ps and then to 100 K, and relaxed it. r²SCAN in our DFT code at 500 eV (PAW, Γ point, dipole correction) then relaxed it for up to 12 steps, towards 0.12 eV/Å. Atoms tagged 0 stayed where the potentials put them, and those tagged 2 moved as one body. The undoped stacks' and crystalline oxides' values were calculated beforehand in our DFT code, with the same PAW files. A threshold shift is the vacuum step of a blank, which is the same stack with a layer of HfO₂, less this stack's. The learned potential is poor for open 4f shells, so it melted Y in place of Dy, and only the DFT relaxation tells the two apart. There Dy is trivalent, with its 4f electrons held in the core, so their levels are left out of the gap.", "check_against_measurements": "This method missed its check: for six elements, differences between mean shifts were 0.32 V off, where 0.25 was allowed and predicting no change gives 0.44. That supports a large change's direction, and not its size. The other quantities are unchecked. Measured with Dy alone, in other stacks: about −0.25 V from a 1 nm cap, of which an unknown share reached the interface (Van Elshocht et al., Journal of Vacuum Science and Technology B 27, 209, 2009). No measured shift was compared for Tl.", "limits": "There is no silicon channel, gate metal or fixed charge, and the layer was put at the interface by hand. The potentials have no explicit long-range electrostatics. PET-MAD's energies favour large dipoles more than r²SCAN's do, so it probably exaggerates differences between layers. The slab's free faces can set its gap. The melt's height is fixed by an assumed volume for each oxide, which the added thickness mostly repeats.", "note": "This is one small glass. Its step scatters from glass to glass by 0.6 to 1.2 V, depending on the layer, so only the mean of many is a prediction. A state's shares are as our DFT code divides it among the atoms, and another division would give other shares.", "caution": "Some of these results are doubtful; see the notes after them.", "zero_of_the_shifts": "The blank only adds HfO₂ to HfO₂, which should shift nothing, yet its vacuum step lies 0.26 ± 0.05 V from that of the stack with no layer, for an unknown cause. So the zero of these shifts is unsure by about that much, and those from the blank were mostly more negative than the measured ones.", "threshold_shift_of_all_cells_V": {"mean": -0.504, "standard_error": 0.078, "cells": 124, "mean_from_the_stack_with_no_layer": -0.222}, "r2SCAN": {"vacuum_step_hafnia_less_silica_eV": -1.887, "slab_gap_eV": 3.851, "highest_filled_state_shares": {"O": 0.67, "Si": 0.02, "Hf": 0.02, "Dy": 0.01, "Tl": 0.29}, "lowest_empty_state_shares": {"O": 0.39, "Si": 0.0, "Hf": 0.61, "Dy": 0.0, "Tl": 0.0}, "threshold_shift_V": 0.343, "largest_force_left_eV_per_angstrom": 0.073, "dopants": {"Dy": {"effective_coordination_number": 5.64, "oxygen_bond_angstrom": 2.271, "share_of_its_oxygens_on_Si": 0.38, "share_of_its_oxygens_on_Hf": 0.71}, "Tl": {"effective_coordination_number": 2.83, "oxygen_bond_angstrom": 2.524, "share_of_its_oxygens_on_Si": 0.8, "share_of_its_oxygens_on_Hf": 0.4}}, "Si_O_Si_bridges": 42, "oxygens_on_one_Si": 12, "O_O_bonds": 0}, "structure_from_the_learned_potentials": {"cell_angstrom": [10.5, 10.5, 29.0], "elements": "O Si Si Si O O O Si O O O O O O O Si O O Si Si O O Si O O Si O O Si O Si O Si O Si O O O Si O O O O O Si Si O O O Si O O O O Si O O Si O O O O O Si O Si O Si Si Si O O O O O Hf O Hf O O Hf Hf Hf Hf Hf O O O Hf O O O O Hf O Hf O O O O O O O O O O O O O Hf O Hf Hf O Hf Hf O O O O Hf Hf O O O Hf O O Hf O Hf Hf Hf O O O Hf O O O O Hf O O Dy O O O Dy O O Dy Tl O Dy Dy O O Dy Tl O O", "tags": "111010100110101011000100100011101000011111101111011010101000010100111010111121111111212121222221221212221222122122211111211122211122221122122121111111111111111111", "positions_angstrom": [[1.165, 8.261, 10.076], [6.723, 9.736, 10.388], [2.036, 6.5, 13.437], [6.634, 8.382, 7.451], [6.971, 2.51, 13.332], [3.826, 2.789, 8.766], [7.625, 0.574, 10.381], [9.465, 2.589, 8.218], [0.504, 2.255, 7.754], [8.405, 5.66, 16.52], [2.781, 7.765, 14.113], [0.215, 10.23, 7.712], [0.443, 6.198, 13.543], [9.564, 5.928, 6.031], [5.253, 9.951, 11.106], [0.152, 10.073, 6.076], [2.56, 6.221, 11.926], [5.751, 4.006, 11.495], [8.408, 1.641, 5.782], [4.251, 2.934, 7.226], [5.741, 6.997, 7.452], [7.613, 8.761, 11.323], [5.97, 5.375, 7.373], [7.142, 5.053, 6.31], [9.211, 4.478, 12.616], [5.689, 0.572, 6.044], [8.088, 7.968, 6.907], [10.138, 7.206, 8.341], [0.972, 9.389, 11.216], [0.506, 8.837, 12.618], [5.844, 5.143, 10.33], [8.391, 1.663, 7.416], [2.998, 2.398, 10.107], [6.766, 9.087, 8.893], [2.854, 0.858, 6.089], [1.548, 0.157, 5.417], [4.211, 0.313, 5.374], [1.707, 1.466, 9.778], [0.502, 6.879, 9.658], [6.317, 5.351, 18.335], [4.315, 5.659, 10.073], [10.33, 10.371, 10.5], [2.547, 3.792, 10.822], [4.683, 4.481, 6.926], [9.731, 5.982, 12.43], [7.178, 7.406, 12.077], [6.028, 7.772, 13.104], [9.39, 2.278, 9.808], [3.076, 2.492, 6.164], [5.754, 3.558, 13.1], [1.736, 5.841, 9.416], [6.43, 4.784, 8.809], [8.523, 6.96, 12.89], [9.149, 4.119, 7.822], [2.891, 5.018, 15.95], [2.651, 0.53, 7.7], [6.769, 6.325, 10.934], [9.586, 7.378, 6.808], [9.504, 0.503, 5.383], [8.792, 3.213, 5.383], [6.974, 1.133, 5.193], [3.871, 1.613, 11.217], [6.045, 9.573, 6.538], [3.883, 0.088, 11.809], [5.433, 1.809, 7.08], [8.686, 4.574, 6.328], [2.511, 9.928, 11.302], [9.16, 0.974, 10.774], [2.797, 5.37, 10.548], [1.196, 0.878, 8.333], [9.295, 1.282, 12.349], [10.424, 8.464, 5.911], [8.45, 2.642, 20.047], [2.308, 3.543, 16.195], [1.358, 2.58, 20.119], [8.511, 6.563, 18.352], [10.199, 1.268, 21.992], [3.071, 3.765, 19.7], [4.964, 7.838, 19.994], [3.487, 5.523, 18.752], [5.095, 1.299, 18.057], [10.25, 3.944, 19.683], [10.215, 9.271, 19.58], [6.789, 9.226, 19.587], [6.699, 5.047, 23.38], [10.228, 7.777, 18.22], [4.951, 8.999, 23.745], [4.99, 2.981, 20.116], [4.951, 7.631, 22.274], [4.464, 5.32, 16.312], [3.195, 3.797, 21.795], [6.699, 6.515, 21.986], [10.203, 3.797, 21.798], [10.199, 5.046, 23.383], [3.197, 1.268, 21.989], [9.04, 2.803, 13.578], [4.946, 3.75, 23.745], [1.452, 8.996, 23.746], [6.842, 7.83, 18.116], [10.198, 6.516, 21.99], [6.746, 0.071, 18.023], [1.451, 3.749, 23.757], [1.448, 0.939, 23.807], [8.449, 0.942, 23.806], [4.77, 10.438, 19.548], [8.446, 6.194, 23.804], [6.706, 3.795, 21.797], [4.95, 0.94, 23.799], [6.615, 2.751, 17.921], [4.95, 2.381, 22.274], [6.707, 9.044, 21.791], [1.371, 1.267, 17.932], [1.449, 7.631, 22.272], [1.448, 6.192, 23.804], [8.45, 7.633, 22.272], [1.51, 6.533, 18.562], [4.897, 7.917, 16.137], [1.895, 0.582, 16.124], [10.388, 2.741, 17.901], [1.48, 7.895, 20.168], [10.199, 10.293, 23.378], [3.234, 9.149, 19.731], [10.208, 0.055, 17.944], [8.474, 5.137, 19.803], [3.201, 6.517, 21.99], [6.702, 10.296, 23.376], [10.201, 9.045, 21.79], [8.502, 10.351, 19.879], [6.806, 3.915, 19.67], [8.456, 7.877, 20.126], [1.448, 2.384, 22.281], [8.451, 2.385, 22.279], [3.198, 10.292, 23.376], [8.454, 3.751, 23.756], [8.532, 3.073, 15.577], [10.354, 5.306, 18.158], [3.198, 5.045, 23.381], [6.703, 1.267, 21.987], [1.68, 10.383, 19.415], [4.951, 6.193, 23.807], [8.453, 8.999, 23.748], [4.926, 6.899, 17.934], [3.198, 9.044, 21.79], [3.066, 8.089, 18.016], [4.844, 6.648, 14.378], [1.768, 6.016, 16.551], [4.582, 0.668, 16.305], [10.126, 6.263, 10.89], [2.554, 2.143, 14.495], [2.828, 5.288, 14.298], [1.422, 5.089, 20.017], [3.368, 9.455, 15.566], [9.573, 9.278, 14.264], [4.369, 2.991, 13.692], [8.492, 1.308, 18.222], [6.798, 4.308, 16.171], [6.145, 4.862, 14.061], [3.807, 0.108, 13.463], [10.359, 4.258, 16.163], [6.34, 0.197, 14.279], [3.223, 2.216, 18.342], [0.433, 2.868, 14.351]]}, "structure_after_r2SCAN": {"cell_angstrom": [10.5, 10.5, 29.0], "elements": "O Si Si Si O O O Si O O O O O O O Si O O Si Si O O Si O O Si O O Si O Si O Si O Si O O O Si O O O O O Si Si O O O Si O O O O Si O O Si O O O O O Si O Si O Si Si Si O O O O O Hf O Hf O O Hf Hf Hf Hf Hf O O O Hf O O O O Hf O Hf O O O O O O O O O O O O O Hf O Hf Hf O Hf Hf O O O O Hf Hf O O O Hf O O Hf O Hf Hf Hf O O O Hf O O O O Hf O O Dy O O O Dy O O Dy Tl O Dy Dy O O Dy Tl O O", "tags": "111010100110101011000100100011101000011111101111011010101000010100111010111121111111212121222221221212221222122122211111211122211122221122122121111111111111111111", "positions_angstrom": [[1.283, 8.209, 9.968], [6.805, 9.729, 10.357], [2.099, 6.492, 13.267], [6.634, 8.382, 7.451], [7.147, 2.571, 13.296], [3.826, 2.789, 8.766], [7.688, 0.569, 10.336], [9.465, 2.589, 8.218], [0.504, 2.255, 7.754], [8.689, 5.702, 16.062], [2.855, 7.745, 13.935], [0.215, 10.23, 7.712], [0.522, 6.104, 13.486], [9.564, 5.928, 6.031], [5.333, 9.953, 11.044], [0.152, 10.073, 6.076], [2.51, 6.306, 11.723], [5.838, 3.884, 11.334], [8.408, 1.641, 5.782], [4.251, 2.934, 7.226], [5.741, 6.997, 7.452], [7.769, 8.734, 11.194], [5.97, 5.375, 7.373], [7.142, 5.053, 6.31], [9.282, 4.426, 12.506], [5.689, 0.572, 6.044], [8.088, 7.968, 6.907], [10.138, 7.206, 8.341], [1.057, 9.323, 11.11], [0.584, 8.749, 12.504], [5.878, 5.127, 10.302], [8.391, 1.663, 7.416], [2.998, 2.402, 10.096], [6.766, 9.087, 8.893], [2.854, 0.858, 6.089], [1.548, 0.157, 5.417], [4.211, 0.313, 5.374], [1.711, 1.474, 9.779], [0.583, 6.838, 9.573], [6.61, 5.427, 17.863], [4.353, 5.648, 10.062], [10.412, 10.308, 10.391], [2.566, 3.8, 10.816], [4.683, 4.481, 6.926], [9.816, 5.921, 12.341], [7.31, 7.423, 12.001], [6.214, 7.935, 13.023], [9.438, 2.253, 9.809], [3.076, 2.492, 6.164], [5.921, 3.568, 12.95], [1.786, 5.781, 9.255], [6.43, 4.784, 8.809], [8.639, 6.928, 12.804], [9.149, 4.119, 7.822], [3.133, 4.949, 15.596], [2.651, 0.53, 7.7], [6.772, 6.307, 10.952], [9.586, 7.378, 6.808], [9.504, 0.503, 5.383], [8.792, 3.213, 5.383], [6.974, 1.133, 5.193], [3.858, 1.61, 11.22], [6.045, 9.573, 6.538], [3.951, 0.051, 11.715], [5.433, 1.809, 7.08], [8.686, 4.574, 6.328], [2.589, 9.882, 11.202], [9.238, 0.897, 10.709], [2.814, 5.359, 10.436], [1.196, 0.878, 8.333], [9.382, 1.109, 12.299], [10.424, 8.464, 5.911], [8.713, 2.718, 19.554], [2.489, 3.51, 15.867], [1.634, 2.66, 19.655], [8.781, 6.648, 17.894], [10.477, 1.348, 21.517], [3.348, 3.846, 19.249], [5.215, 7.899, 19.523], [3.768, 5.62, 18.356], [5.367, 1.353, 17.673], [10.504, 4.037, 19.227], [10.487, 9.378, 19.097], [7.085, 9.33, 19.109], [6.977, 5.127, 22.905], [10.506, 7.888, 17.732], [5.228, 9.079, 23.27], [5.268, 3.05, 19.669], [5.228, 7.711, 21.799], [4.69, 5.291, 15.935], [3.473, 3.876, 21.319], [6.977, 6.595, 21.511], [10.48, 3.876, 21.322], [10.476, 5.125, 22.908], [3.475, 1.347, 21.514], [9.226, 2.71, 13.421], [5.224, 3.83, 23.27], [1.73, 9.076, 23.271], [7.125, 7.917, 17.664], [10.476, 6.595, 21.515], [7.035, 0.157, 17.549], [1.729, 3.829, 23.282], [1.726, 1.018, 23.332], [8.727, 1.022, 23.331], [5.085, 10.493, 19.153], [8.723, 6.274, 23.329], [6.984, 3.874, 21.322], [5.228, 1.02, 23.324], [6.837, 2.83, 17.476], [5.227, 2.461, 21.798], [6.984, 9.124, 21.316], [1.639, 1.412, 17.536], [1.726, 7.71, 21.797], [1.726, 6.272, 23.329], [8.728, 7.712, 21.797], [1.77, 6.613, 18.132], [5.14, 7.914, 15.765], [2.117, 0.644, 15.764], [10.67, 2.868, 17.486], [1.762, 7.982, 19.708], [10.477, 10.372, 22.902], [3.502, 9.242, 19.274], [10.497, 0.176, 17.496], [8.728, 5.223, 19.352], [3.479, 6.596, 21.515], [6.979, 10.376, 22.901], [10.479, 9.125, 21.315], [8.78, 10.45, 19.378], [7.082, 3.981, 19.208], [8.752, 7.963, 19.653], [1.726, 2.463, 21.806], [8.729, 2.465, 21.804], [3.476, 10.372, 22.901], [8.732, 3.83, 23.281], [8.809, 2.993, 15.42], [10.599, 5.43, 17.74], [3.476, 5.124, 22.906], [6.98, 1.346, 21.512], [1.964, 10.479, 18.978], [5.229, 6.272, 23.332], [8.73, 9.079, 23.272], [5.207, 6.95, 17.54], [3.476, 9.124, 21.314], [3.292, 8.201, 17.543], [4.936, 6.671, 14.046], [2.042, 6.002, 16.175], [4.787, 0.578, 16.021], [10.235, 6.215, 10.819], [2.718, 2.092, 14.133], [2.984, 5.241, 13.955], [1.693, 5.161, 19.562], [3.481, 9.418, 15.364], [9.734, 9.106, 14.271], [4.589, 3.013, 13.637], [8.767, 1.442, 17.659], [7.054, 4.355, 15.76], [6.319, 4.977, 13.721], [3.913, 0.06, 13.349], [10.616, 4.376, 15.746], [6.534, 0.088, 14.168], [3.52, 2.285, 17.927], [0.637, 2.881, 14.024]]}, "notes_on_the_results": {"known_limit": "Where our DFT code holds a lanthanide's 4f shell in the core, it uses pslibrary's PAW files with an added f projector. That projector was set by agreement with VASP, so a repeat in VASP isn't wholly independent. "}, "run_times": ["melt and quench of 2 cells with the learned potential PET-MAD, 64 runs (162 atoms): 2,609 to 7,715 s each on 4 vCPUs (AMD EPYC, Intel Xeon).", "r²SCAN relaxation in our DFT code, 124 runs (162 atoms): 99 to 851 s each on 16 vCPUs (AMD EPYC, Intel Xeon).", "HSE06 single point in our DFT code, 4 runs (162 atoms): 441 to 795 s each on 16 vCPUs (AMD EPYC, Intel Xeon)."]}